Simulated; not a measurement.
{"formula": "Fe3Si", "space_group": "Fm-3m", "property": "sound speeds, the Debye temperature, and rough estimates of the thermal conductivity", "method": {"name": "Christoffel's equation for sound, starting from the crystal as relaxed in revPBE", "program": "dft", "run_in": "revPBE", "by_quantity": ["Debye temperature, longitudinal speed of sound, transverse speed of sound: revPBE, from the elastic constants"], "in_general": "The elastic constants, from strained cells in the ground state's own method, give the speeds and the Debye temperature. Cahill's model gives the conductivity of a glass, and Slack's formula a rough one for the crystal, with no scattering calculated and the anharmonicity guessed from Poisson's ratio. In our test on 51 measured crystals, with r²SCAN's elastic constants, Slack's was typically off by a factor of 2.6, either way. The ground state's own program gives the stresses. Our own scripts fit the elastic constants to them, and apply the published formulas."}, "structure": {"cell": {"a": 5.635}, "sites": [["Fe", "4a", 0, 0, 0], ["Fe", "8c", 0.25, 0.25, 0.25], ["Si", "4b", 0.5, 0.5, 0.5]], "relaxed_in": "revPBE", "starting_structure": "a measured one from the Crystallography Open Database"}, "values": {"longitudinal_sound_speed_of_a_polycrystal_in_km/s": 6.72, "shear_sound_speed_of_a_polycrystal_in_km/s": 3.51, "Debye_mean_of_the_sound_speeds_in_km/s": 3.84, "highest_sound_speed_in_any_direction_in_km/s": 7.38, "lowest_sound_speed_in_any_direction_in_km/s": 2.51, "acoustic_impedance_of_a_polycrystal_in_MRayl": 48.8, "Debye_temperature_from_the_elastic_constants_in_K": 512, "least_lattice_thermal_conductivity_at_300_K_by_Cahill's_model_in_W/(m_K)": 1.24, "lattice_thermal_conductivity_at_300_K_by_Slack's_formula_in_W/(m_K)": null}, "notes_on_the_results": {"notes": ["Sound, from the elastic constants by the DFT code's revPBE: in a polycrystal 6.72 km/s lengthwise and 3.51 in shear, from a bulk modulus of 209 GPa, a shear modulus of 89.4 GPa and a density of 7.26 g/cm³. Its acoustic impedance is 48.8 MRayl.", "The three waves' speeds in km/s are 6.10, 4.38 and 4.38 along a. Over all directions they range from 2.51 to 7.38.", "Debye temperature: 512 K, from a mean speed of 3.84 km/s, which is over the single crystal's directions and weights the slowest waves most.", "Cahill's model gives 1.24 W/(m K) at 300 K for the conductivity that its lattice would have as a glass, which is roughly the least that it could have.", "In revPBE it is a metal, whose electrons carry and scatter heat, so Slack's estimate is left out."]}, "run_times": {"this_calculation": ["revPBE relaxation in a fixed cell for the elastic constants, 3 runs (4 atoms, 19×19×19 k-mesh, spin-polarised): from 4 s (1 step) to 85 s (3 steps) on 16 vCPUs, summing to 2.2 min."]}}